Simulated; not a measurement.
{"formula": "La6Sb5Se", "space_group": "C2/m", "property": "Mössbauer parameters", "of": {"nucleus": "121Sb"}, "method": {"name": "r²SCAN+rVV10", "program": "dft", "known_error": "In our tests its isomer shifts missed 16 measured ones by 0.5 mm/s on average, and its quadrupole couplings missed 83 measured ones of various elements, three of them Sb's, by 10% in the median."}, "notes": ["The parameters are for atoms at rest. Velocities are for the γ ray of 37.13 keV. The coupling is eQVzz, for the ground level's tabulated quadrupole moment Q of −543 mb (Stone, IAEA, INDC(NDS)-0833, 2021). A site's number counts its element's sites in the structure's order.", "The isomer shift is against InSb, from the density at the nucleus by a straight line that is fitted to the measured shifts of 16 sites. In our tests that line put InSb itself at +0.47 mm/s, and not at zero. How well it ranks similar crystals hasn't been tested.", "Spin–orbit coupling is left out, which can move the gradients at and beside Sb. In our tests it moved some heavy elements' by next to nothing, and Bi's in Bi₂Se₃ by over half."], "caution": "Some of these results are doubtful; see the notes after them.", "values": {"sites": {"Sb1": {"isomer_shift_mm_per_s": 1.1, "quadrupole_coupling_mm_per_s": -0.43, "Vzz_1e21_V_per_m2": 0.97, "asymmetry": 0.51, "Vzz_axis": "at 44° to its shortest bond (to La)"}, "Sb2": {"isomer_shift_mm_per_s": 1.1, "quadrupole_coupling_mm_per_s": -0.33, "Vzz_1e21_V_per_m2": 0.76, "asymmetry": 0.71, "Vzz_axis": "along c"}, "Sb3": {"isomer_shift_mm_per_s": 1.08, "quadrupole_coupling_mm_per_s": 0.41, "Vzz_1e21_V_per_m2": -0.94, "asymmetry": 0.07, "Vzz_axis": "at 54° to its shortest bond (to La)"}}, "mean_isomer_shift_mm_per_s": 1.09}, "structure": {"cell": {"a": 7.915, "b": 13.693, "c": 7.913, "beta": 109.44}, "sites": [["La", "4i", 0.2538, 0, 0.7492], ["La", "8j", 0.247, 0.3355, 0.7475], ["Sb", "2a", 0, 0, 0], ["Sb", "4g", 0, 0.3316, 0], ["Sb", "4h", 0, 0.1665, 0.5], ["Se", "2d", 0, 0.5, 0.5]], "relaxed_in": "r²SCAN+rVV10", "starting_structure": "a calculated one from the Alexandria database"}, "ground_state": {"method": "r²SCAN+rVV10", "program": "dft", "energy_above_hull_meV_per_atom": 0, "magnetic_order": "none"}, "notes_on_the_results": {"notes": ["At Sb1, a coarser mesh of k-points changes the quadrupole coupling by 0.05 mm/s.", "At Sb2, a coarser mesh of k-points changes the quadrupole coupling by 0.02 mm/s.", "At Sb3, a coarser mesh of k-points changes the quadrupole coupling by 0.03 mm/s.", "By Löwdin's projections, Sb1's valence shell holds 1.54 s and 3.90 p electrons, of which the p orbital along the axis of Vzz holds 1.30 electrons, and the two across it 1.30 each on average; Sb2's valence shell holds 1.54 s and 3.90 p electrons, of which the p orbital along the axis of Vzz holds 1.30 electrons, and the two across it 1.30 each on average; Sb3's valence shell holds 1.54 s and 3.91 p electrons, of which the p orbital along the axis of Vzz holds 1.30 electrons, and the two across it 1.30 each on average. These counts move charge from anions to cations, so they compare only between sites with like neighbours, and to about 0.03 electron. In our tests an imbalance of under 0.2 electron followed the gradient poorly. In a few test crystals an s electron was worth about −19 mm/s of shift, and a p electron +1."]}, "run_times": {"this_property": ["r²SCAN+rVV10 single point with electric field gradients, 2 runs (12 atoms): 25 s (240 k-points) and 40 s (8×8×8 k-mesh) on 16 vCPUs (AMD EPYC).", "r²SCAN+rVV10 single point (12 atoms, 240 k-points): 43 s on 16 vCPUs (AMD EPYC).", "Together these used 29 vCPU-minutes."]}}